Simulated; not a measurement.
{"formula": "RbH", "space_group": "Fm-3m", "property": "relaxed structure and ground state", "method": {"name": "r²SCAN0", "program": "dft", "in_general": "The crystal is relaxed with density functional theory in a plane-wave PAW code, using r²SCAN0, a hybrid of r²SCAN with a quarter of exact exchange, with spin. DFT starts from a learned potential's guess (PET-MAD or PET-OMat) where that lies near the starting structure, and from the starting structure too where the guess goes far. A few collinear magnetic orders are tried wherever a moment survives, and the relaxation keeps the starting symmetry unless such an order lowers it. All this is at 0 K, for perfectly ordered crystals, without zero-point energy, spin–orbit coupling, a Hubbard U or long-range dispersion forces. Here r²SCAN relaxes each crystal first and searches its magnetic orders. r²SCAN0 then relaxes it again on a coarser k-mesh, and its energy is corrected to the usual mesh by the change that r²SCAN shows between the two. In HSE06, where we tested it, that leaves an error of about 2 meV per atom in an insulator, and up to 20 in a metal. Where both functionals give a crystal no moments and a gap of over 0.15 eV, and r²SCAN shows that the coarser mesh displaces its structure, that is corrected in the same way."}, "structure": {"cell": {"a": 5.992}, "sites": [["Rb", "4a", 0, 0, 0], ["H", "4b", 0.5, 0.5, 0.5]], "relaxed_in": "r²SCAN0", "starting_structure": "a measured one, of the deuterated compound, from the Crystallography Open Database", "before_relaxation": {"space_group": "Fm-3m", "cell": {"a": 6.026}, "sites": [["Rb", "4a", 0, 0, 0], ["H", "4b", 0.5, 0.5, 0.5]]}}, "values": {"volume_Å3_per_atom": 26.89, "density_g_per_cm3": 2.67, "formation_energy_eV_per_atom": -0.265, "band_gap_eV": 4.83, "least_direct_gap_eV": 4.83, "magnetic_order": "none"}, "measured": ["Measured at 298 K: a = 6.026 Å (Fahlquist et al., Journal of the American Chemical Society, 2011; COD 4106785). That crystal had deuterium in place of hydrogen. The relaxed volume is 1.7% smaller."], "notes_on_the_results": {"notes": ["Relaxed RbH: space group Fm-3m, 2 atoms in the primitive cell, 26.89 Å³ per atom, 2.67 g/cm³", "Neighbours: Rb has 6 H at 3.00 Å [RbH₆ octahedron]. H has 6 Rb at 3.00 Å.", "Formation energy: −0.265 eV per atom, from bcc Rb (space group Im-3m) and H₂ molecules.", "Magnetism: no moments.", "r²SCAN had relaxed the crystal to 27.06 Å³ per atom.", "Band gap (r²SCAN0): 4.83 eV, direct, at L. On this structure r²SCAN's gap is 3.32 eV, and direct."]}, "run_times": {"this_calculation": ["r²SCAN single point, 3 runs (2 atoms): from 2 s (6×6×6 k-mesh, spin-polarised) to 2 s (4×4×4 k-mesh) on 4 vCPUs (AMD EPYC), summing to 6 s.", "r²SCAN relaxation, 2 runs (2 atoms): 3 s (6×6×6 k-mesh, 5 steps) and 9 s (9×9×9 k-mesh, 2 steps) on 4 vCPUs (AMD EPYC).", "r²SCAN0 relaxation (2 atoms, 4×4×4 k-mesh, 4 steps): 6 s on 16 vCPUs (AMD EPYC).", "r²SCAN single point with band energies, 2 runs (2 atoms, 6×6×6 k-mesh): 2 s (bands at 47 k-points) and 2 s (bands at 3 k-points) on 4 vCPUs (AMD EPYC).", "r²SCAN0 single point with band energies (2 atoms, 5×5×5 k-mesh, bands at 1 k-point): 6 s on 16 vCPUs (Intel Xeon).", "Together these used 4.7 vCPU-minutes."]}}